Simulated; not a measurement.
{"formula": "C20H34N4O8", "space_group": "P-1", "property": "orbital make-up of the electronic states", "method": {"name": "r²SCAN+rVV10, with Löwdin's projections of the states", "program": "our DFT code", "known_error": "In our tests on 61 crystals, our DFT code and VASP agreed within 0.05 eV on a centre and 1 point on a share nine times in ten, but another choice of orbitals often changes a share by 10 to 60% of itself, and typically moves a centre by 0.1 eV, or by 0.3 for an early metal's d and 0.7 for a metal's p."}, "notes": ["Our DFT code projects the states on free atoms' orbitals, made orthogonal by Löwdin's method, and our own script averages over energy, so counts and shares are approximate.", "A shell's centre is the mean energy of the middle 80% of its filled states, over all its element's atoms, and its marks are the means around their 10% and 90% points. Its count includes its share of the bonds, so a formally empty shell has one too.", "What a shell has below the lowest energy that is counted, as in the 2s bands of N, O and F, is left out, so its count can be short.", "Energies are from the valence-band top, and states are counted down to −12 eV. A shell may have gaps between its marks, so its centre is a mean and needn't be a level. Weight in a distant band can pull a mark far out, and the centre too.", "The shares of the highest filled and the lowest empty state are means over any states that are degenerate with them. Those within 0.3 eV can differ, since a flatter band nearby can outweigh that state.", "The rest of the states lies in shells that aren't named, such as most elements' outer s, or in no orbital, as between the atoms.", "The remaining notes are on the crystal's structure and ground state.", "In a crystal of molecules, the gap in r²SCAN+rVV10 was typically 35 to 45% narrower than by G₀W₀ in our tests."], "structure": {"cell": {"a": 6.423, "b": 7.608, "c": 11.368, "alpha": 77.79, "beta": 76.87, "gamma": 79.73}, "sites": [["C", "2i", 0.044, 0.0205, 0.2764], ["C", "2i", 0.1452, 0.1938, 0.2275], ["C", "2i", 0.1737, 0.9477, 0.636], ["C", "2i", 0.2115, 0.6212, 0.7434], ["C", "2i", 0.275, 0.6848, 0.1], ["C", "2i", 0.2841, 0.1178, 0.5958], ["C", "2i", 0.3135, 0.9885, 0.9624], ["C", "2i", 0.3212, 0.7894, 0.6942], ["C", "2i", 0.392, 0.8476, 0.0485], ["C", "2i", 0.4202, 0.1388, 0.9138], ["H", "2i", 0.0204, 0.9651, 0.1997], ["H", "2i", 0.0052, 0.2824, 0.5558], ["H", "2i", 0.0445, 0.6994, 0.9065], ["H", "2i", 0.0613, 0.4579, 0.1323], ["H", "2i", 0.1598, 0.9211, 0.3209], ["H", "2i", 0.1445, 0.9145, 0.5521], ["H", "2i", 0.1837, 0.2465, 0.301], ["H", "2i", 0.1693, 0.5693, 0.6705], ["H", "2i", 0.1657, 0.9799, 0.9348], ["H", "2i", 0.2379, 0.3863, 0.5179], ["H", "2i", 0.2928, 0.1726, 0.1597], ["H", "2i", 0.3161, 0.5161, 0.7918], ["H", "2i", 0.3172, 0.6, 0.337], ["H", "2i", 0.3732, 0.8285, 0.7691], ["H", "2i", 0.3584, 0.2456, 0.8461], ["H", "2i", 0.3936, 0.703, 0.4207], ["H", "2i", 0.4671, 0.7568, 0.6277], ["O", "2i", 0.121, 0.6701, 0.0513], ["O", "2i", 0.2969, 0.6147, 0.4229], ["O", "2i", 0.3331, 0.5719, 0.1881], ["O", "2i", 0.4749, 0.1119, 0.6035], ["N", "2i", 0.007, 0.6625, 0.8316], ["N", "2i", 0.1675, 0.2707, 0.5509]], "relaxed_in": "r²SCAN+rVV10", "starting_structure": "a measured one from the Crystallography Open Database"}, "values": {"filled_shells": {"C 2p": {"electrons_per_atom": 2.8, "centre_eV": -4.59, "lower_mark_eV": -9.0, "upper_mark_eV": -1.4}, "H 1s": {"electrons_per_atom": 0.6, "centre_eV": -5.42, "lower_mark_eV": -9.8, "upper_mark_eV": -2.2}, "O 2p": {"electrons_per_atom": 4.8, "centre_eV": -2.55, "lower_mark_eV": -6.6, "upper_mark_eV": -0.2}, "N 2p": {"electrons_per_atom": 4.0, "centre_eV": -5.78, "lower_mark_eV": -9.7, "upper_mark_eV": -0.6}}, "shares_within_0.3_eV_of_the_valence_band_top_percent": {"O 2p": 82, "C 2p": 10, "N 2p": 3, "H 1s": 1, "the rest": 3}, "shares_within_0.3_eV_of_the_conduction_band_bottom_percent": {"C 2p": 75, "O 2p": 20, "H 1s": 1, "the rest": 4}, "shares_of_the_highest_filled_state_percent": {"O 2p": 90, "C 2p": 6, "N 2p": 2, "H 1s": 1, "the rest": 2}, "shares_of_the_lowest_empty_state_percent": {"C 2p": 75, "O 2p": 19, "H 1s": 1, "the rest": 4}}, "ground_state": {"method": "r²SCAN+rVV10", "program": "our DFT code", "energy_above_hull_meV_per_atom": 96, "magnetic_order": "none"}, "notes_on_the_results": {"notes": ["The remaining notes are on the crystal's structure and ground state.", "Its volume ends 6% smaller than in the measured structure from which it began. The calculation leaves out thermal and zero-point expansion."]}, "run_times": {"this_property": ["Our DFT code, r²SCAN+rVV10 single point with density of states (66 atoms, 48 k-points, 360-point k-mesh for the density of states): 2.2 min on 16 vCPUs (AMD EPYC)."]}}